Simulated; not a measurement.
{"material": "amorphous SiO₂/largely crystalline HfO₂ with an oxide layer of Po, at 3.6×10¹⁴ cations/cm²", "family": "thinner and thicker dipole layers between amorphous silica and largely crystalline hafnia", "design": {"dopant": "Po", "codopant": null, "share": 50, "cations": 4}, "added_cations_1e14_per_cm2": {"Po": 3.63}, "method": "Learned potentials made this structure. NEP89 quenched the two films, and PET-MAD relaxed them, and then, with every mass set to 25 u, melted the middle of the stack at 5000 K, held it at 3200 K for 4.5 ps, cooled it to 1400 K in 9 ps and then to 100 K, and relaxed it. r²SCAN at 500 eV (PAW, Γ point, dipole correction) then relaxed it for up to 12 steps, towards 0.12 eV/Å. Atoms tagged 0 stayed where the potentials put them, and those tagged 2 moved as one body. The undoped stacks' and crystalline oxides' values were calculated beforehand in the DFT code, with the same PAW files. A threshold shift is the vacuum step of a blank, which is the same stack with a layer of HfO₂, less this stack's. The blank's layer has as many cations as this one. What HSE06 adds to the blank is taken from a blank with eight. No cell was tested for whether bonds still join the silica to the hafnia.", "check_against_measurements": "At this dose the method failed its check. With La, Al and Y, mean shifts from the blank were 0.165 V off, where predicting no shift gives 0.166, though the three came out in the measured order. From the stack with no layer, which wasn't the check's zero, they were 0.05 V off. The measured values were interpolated or scaled from other doses, and the other elements and quantities are unchecked at this one. No measured shift was compared for Po.", "limits": "There is no silicon channel, gate metal or fixed charge, and the layer was put at the interface by hand. The potentials have no explicit long-range electrostatics. PET-MAD's energies favour large dipoles more than r²SCAN's do, so it probably exaggerates differences between layers. The slab's free faces can set its gap. The melt's height is fixed by an assumed volume for each oxide, which the added thickness mostly repeats.", "note": "This is one small glass. Its step scatters from glass to glass by 0.6 to 1.2 V, depending on the layer, so only the mean of many is a prediction. A state's shares are as the DFT code divides it among the atoms, and another division would give other shares.", "zero_of_the_shifts": "The blank only adds HfO₂ to HfO₂, which should shift nothing, yet its vacuum step lies 0.21 ± 0.05 V from that of the stack with no layer, for an unknown cause. So the zero of these shifts is unsure by about that much, and those from the blank were mostly more negative than the measured ones.", "threshold_shift_of_all_cells_V": {"mean": -0.795, "standard_error": 0.072, "cells": 125, "mean_from_the_stack_with_no_layer": -0.567}, "r2SCAN": {"vacuum_step_hafnia_less_silica_eV": -1.178, "slab_gap_eV": 2.999, "highest_filled_state_shares": {"O": 0.95, "Si": 0.0, "Hf": 0.04, "Po": 0.0}, "lowest_empty_state_shares": {"O": 0.45, "Si": 0.0, "Hf": 0.09, "Po": 0.45}, "threshold_shift_V": -0.393, "largest_force_left_eV_per_angstrom": 0.112, "dopants": {"Po": {"effective_coordination_number": 3.73, "oxygen_bond_angstrom": 2.091, "share_of_its_oxygens_on_Si": 0.36, "share_of_its_oxygens_on_Hf": 0.64}}, "Si_O_Si_bridges": 42, "oxygens_on_one_Si": 12, "O_O_bonds": 0}, "structure_from_the_learned_potentials": {"cell_angstrom": [10.5, 10.5, 28.0], "elements": "O O O O O Si Si O O O O O O O Si O O Si O O O Si Si Si Si O O Si O O O Si O Si O O O O O O O Si O O O Si O Si O O Si Si O O Si O Si O O Si Si O O O Si O Si O O Si O Si Hf Hf Hf Hf Hf O O O O Hf O O Hf O Hf Hf Hf O O O O Hf O Hf O O O O O O O O O O O O O O O Hf Hf O Hf O Hf O O O Hf O Hf O O O O Hf O Hf O Hf Hf Hf O O O O O O O O O Hf O O Po O O O Po O Po O Po O", "tags": "111011110011111000011110100010110000011011011000010000010010110001100001212121212122212122111222111222212211211212212212111122111111212212212211111111111111", "positions_angstrom": [[0.64, 9.26, 12.309], [2.393, 7.442, 10.474], [2.39, 4.477, 10.016], [6.349, 4.383, 5.826], [6.812, 8.883, 9.482], [2.189, 9.766, 12.327], [2.817, 3.02, 10.722], [2.591, 9.939, 10.743], [3.03, 7.819, 6.178], [0.044, 4.913, 8.556], [10.407, 0.485, 9.903], [7.49, 6.237, 14.54], [8.039, 9.374, 12.127], [5.958, 4.859, 11.49], [8.047, 2.713, 13.068], [4.617, 9.996, 6.346], [5.6, 1.878, 5.832], [1.66, 4.864, 8.612], [2.139, 3.711, 7.58], [5.148, 7.261, 11.344], [7.729, 6.623, 11.869], [5.669, 3.301, 11.534], [2.476, 8.775, 9.559], [7.954, 4.515, 6.09], [6.397, 6.331, 10.974], [3.749, 8.804, 8.527], [10.024, 2.492, 7.512], [2.183, 3.877, 5.959], [6.032, 2.64, 10.139], [4.959, 3.397, 7.905], [9.085, 1.895, 12.084], [8.314, 5.881, 13.214], [3.728, 3.622, 5.529], [8.817, 10.15, 6.226], [9.662, 0.844, 5.494], [1.021, 2.878, 5.364], [1.15, 9.013, 8.524], [3.478, 9.97, 15.496], [6.603, 6.369, 9.363], [2.187, 6.271, 8.017], [8.346, 2.488, 14.6], [2.816, 0.819, 14.83], [5.723, 0.973, 8.304], [9.295, 8.634, 9.972], [2.486, 0.566, 13.255], [6.803, 7.678, 8.377], [1.872, 5.429, 5.551], [10.202, 9.527, 9.008], [5.679, 7.827, 7.208], [0.582, 3.365, 14.294], [5.149, 3.364, 6.277], [10.038, 2.383, 5.884], [9.385, 9.998, 7.727], [8.171, 4.303, 7.705], [5.798, 0.552, 6.722], [3.504, 2.048, 9.608], [9.48, 3.697, 8.453], [8.848, 3.365, 5.344], [6.476, 2.516, 12.68], [4.233, 8.568, 7.013], [7.953, 9.453, 10.522], [9.2, 2.969, 9.853], [7.244, 10.468, 6.343], [8.555, 5.945, 5.573], [9.135, 7.288, 6.293], [1.523, 2.616, 11.551], [5.005, 2.22, 8.99], [8.223, 7.359, 7.652], [0.26, 7.228, 6.47], [1.817, 6.752, 6.506], [8.934, 8.699, 5.491], [9.222, 1.454, 10.496], [0.728, 1.229, 22.22], [3.256, 4.698, 18.1], [3.323, 2.979, 21.135], [9.544, 8.349, 18.418], [8.571, 6.479, 21.112], [0.838, 8.482, 15.167], [2.206, 4.728, 20.84], [5.447, 4.355, 17.786], [7.452, 4.73, 20.827], [10.05, 1.89, 15.429], [4.694, 2.983, 22.609], [7.136, 9.974, 22.645], [5.988, 1.228, 22.231], [8.56, 10.061, 19.056], [3.324, 6.481, 21.132], [6.687, 5.492, 16.232], [8.569, 9.979, 21.111], [1.88, 2.977, 22.656], [0.794, 7.742, 17.599], [5.44, 7.097, 16.681], [9.91, 6.211, 13.414], [5.988, 4.729, 22.229], [9.938, 2.979, 22.587], [0.732, 4.727, 22.222], [3.15, 8.609, 13.041], [6.128, 9.362, 15.262], [3.088, 4.851, 16.102], [4.733, 1.235, 20.65], [4.734, 8.229, 20.648], [7.137, 6.479, 22.643], [1.879, 6.48, 22.649], [3.228, 9.528, 18.452], [7.452, 8.228, 20.824], [9.98, 1.232, 20.63], [3.609, 2.922, 18.962], [8.509, 2.966, 19.044], [9.981, 8.233, 20.632], [1.186, 5.093, 17.892], [6.072, 1.333, 17.511], [5.99, 8.227, 22.227], [4.566, 8.184, 15.058], [7.136, 2.98, 22.645], [0.732, 8.23, 22.22], [3.565, 6.414, 19.021], [3.321, 9.982, 21.132], [4.692, 9.982, 22.604], [6.14, 9.192, 18.34], [1.878, 9.98, 22.653], [1.869, 9.526, 16.912], [8.98, 6.467, 18.994], [5.658, 2.633, 18.755], [5.825, 4.108, 15.119], [9.939, 6.48, 22.586], [4.692, 6.481, 22.608], [10.455, 2.738, 17.329], [3.4, 6.862, 12.115], [2.189, 5.362, 12.885], [4.58, 8.108, 18.415], [0.467, 10.191, 18.168], [9.712, 4.572, 18.333], [8.57, 2.98, 21.112], [9.677, 1.226, 18.464], [2.205, 1.232, 20.837], [9.981, 4.728, 20.634], [8.471, 8.531, 16.827], [2.208, 8.233, 20.839], [4.731, 4.734, 20.649], [8.464, 4.925, 16.884], [9.936, 9.985, 22.586], [7.452, 1.229, 20.834], [8.748, 0.861, 16.74], [7.098, 10.052, 16.858], [7.918, 0.551, 10.16], [3.715, 2.124, 15.072], [3.965, 4.096, 14.418], [2.984, 7.657, 16.406], [1.477, 0.838, 15.792], [4.055, 3.238, 11.797], [9.611, 8.94, 13.621], [8.379, 4.293, 12.771], [1.233, 6.569, 15.961], [4.38, 6.5, 13.97], [0.467, 4.298, 12.529], [9.815, 0.269, 14.276]]}, "structure_after_r2SCAN": {"cell_angstrom": [10.5, 10.5, 28.0], "elements": "O O O O O Si Si O O O O O O O Si O O Si O O O Si Si Si Si O O Si O O O Si O Si O O O O O O O Si O O O Si O Si O O Si Si O O Si O Si O O Si Si O O O Si O Si O O Si O Si Hf Hf Hf Hf Hf O O O O Hf O O Hf O Hf Hf Hf O O O O Hf O Hf O O O O O O O O O O O O O O O Hf Hf O Hf O Hf O O O Hf O Hf O O O O Hf O Hf O Hf Hf Hf O O O O O O O O O Hf O O Po O O O Po O Po O Po O", "tags": "111011110011111000011110100010110000011011011000010000010010110001100001212121212122212122111222111222212211211212212212111122111111212212212211111111111111", "positions_angstrom": [[0.551, 9.04, 12.267], [2.316, 7.393, 10.41], [2.398, 4.46, 10.009], [6.349, 4.383, 5.826], [6.789, 8.87, 9.475], [2.072, 9.616, 12.308], [2.735, 2.962, 10.673], [2.543, 9.872, 10.757], [3.03, 7.819, 6.178], [0.044, 4.913, 8.556], [10.406, 0.476, 9.904], [7.189, 6.007, 14.402], [7.957, 9.303, 12.101], [5.743, 4.847, 11.459], [7.919, 2.639, 12.98], [4.617, 9.996, 6.346], [5.6, 1.878, 5.832], [1.66, 4.864, 8.612], [2.139, 3.711, 7.58], [5.033, 7.244, 11.301], [7.618, 6.555, 11.804], [5.559, 3.266, 11.527], [2.461, 8.748, 9.538], [7.954, 4.515, 6.09], [6.27, 6.302, 10.93], [3.749, 8.804, 8.527], [10.024, 2.492, 7.512], [2.183, 3.877, 5.959], [5.96, 2.637, 10.134], [4.959, 3.397, 7.905], [9.026, 1.854, 12.05], [8.13, 5.751, 13.141], [3.728, 3.622, 5.529], [8.817, 10.15, 6.226], [9.662, 0.844, 5.494], [1.021, 2.878, 5.364], [1.15, 9.013, 8.524], [3.239, 9.791, 15.5], [6.533, 6.352, 9.33], [2.187, 6.271, 8.017], [8.204, 2.484, 14.518], [2.6, 0.644, 14.843], [5.723, 0.973, 8.304], [9.284, 8.632, 9.962], [2.294, 0.411, 13.258], [6.803, 7.678, 8.377], [1.872, 5.429, 5.551], [10.202, 9.527, 9.008], [5.679, 7.827, 7.208], [0.466, 3.234, 14.218], [5.149, 3.364, 6.277], [10.038, 2.383, 5.884], [9.385, 9.998, 7.727], [8.171, 4.303, 7.705], [5.798, 0.552, 6.722], [3.45, 2.012, 9.558], [9.48, 3.697, 8.453], [8.848, 3.365, 5.344], [6.356, 2.415, 12.626], [4.233, 8.568, 7.013], [7.928, 9.43, 10.508], [9.2, 2.961, 9.852], [7.244, 10.468, 6.343], [8.555, 5.945, 5.573], [9.135, 7.288, 6.293], [1.406, 2.57, 11.446], [4.964, 2.205, 8.968], [8.223, 7.359, 7.652], [0.26, 7.228, 6.47], [1.817, 6.752, 6.506], [8.934, 8.699, 5.491], [9.205, 1.431, 10.465], [0.225, 0.919, 21.982], [2.912, 4.383, 17.951], [2.82, 2.67, 20.897], [9.16, 8.063, 18.21], [8.068, 6.169, 20.874], [0.617, 8.33, 15.116], [1.703, 4.418, 20.602], [5.061, 4.021, 17.599], [6.948, 4.42, 20.59], [9.838, 1.728, 15.324], [4.191, 2.674, 22.371], [6.633, 9.664, 22.407], [5.485, 0.918, 21.994], [8.073, 9.764, 18.782], [2.821, 6.171, 20.895], [6.335, 5.215, 16.048], [8.066, 9.669, 20.873], [1.377, 2.667, 22.418], [0.474, 7.497, 17.522], [5.124, 6.786, 16.51], [9.717, 6.049, 13.409], [5.485, 4.419, 21.991], [9.435, 2.669, 22.349], [0.229, 4.417, 21.984], [3.034, 8.45, 13.012], [5.865, 9.11, 15.044], [2.778, 4.726, 15.982], [4.23, 0.926, 20.412], [4.23, 7.92, 20.41], [6.634, 6.17, 22.405], [1.376, 6.17, 22.411], [2.812, 9.315, 18.454], [6.949, 7.919, 20.586], [9.477, 0.923, 20.392], [3.182, 2.579, 18.731], [8.02, 2.673, 18.805], [9.478, 7.923, 20.394], [0.791, 4.855, 17.664], [5.757, 1.042, 17.322], [5.487, 7.917, 21.989], [4.288, 7.981, 14.943], [6.633, 2.67, 22.407], [0.229, 7.92, 21.982], [3.119, 6.128, 18.807], [2.818, 9.672, 20.894], [4.189, 9.672, 22.366], [5.686, 8.903, 18.041], [1.374, 9.67, 22.415], [1.525, 9.348, 16.849], [8.532, 6.189, 18.753], [5.262, 2.288, 18.572], [5.46, 3.9, 14.876], [9.436, 6.17, 22.348], [4.189, 6.171, 22.37], [10.127, 2.472, 17.264], [3.283, 6.715, 12.022], [1.956, 5.275, 12.742], [4.126, 7.837, 18.231], [0.039, 9.93, 18.036], [9.307, 4.295, 18.151], [8.066, 2.67, 20.874], [9.22, 0.946, 18.267], [1.702, 0.922, 20.599], [9.478, 4.418, 20.396], [8.197, 8.275, 16.549], [1.704, 7.923, 20.601], [4.228, 4.424, 20.411], [8.115, 4.618, 16.676], [9.433, 9.675, 22.348], [6.949, 0.919, 20.596], [8.443, 0.607, 16.468], [6.79, 9.766, 16.671], [7.909, 0.526, 10.13], [3.46, 1.974, 15.071], [3.581, 3.894, 14.295], [2.727, 7.513, 16.396], [1.243, 0.687, 15.777], [3.946, 3.128, 11.797], [9.511, 8.821, 13.578], [8.209, 4.2, 12.588], [1.006, 6.358, 15.932], [4.131, 6.269, 13.874], [0.283, 4.17, 12.459], [9.728, 0.191, 14.076]]}, "run_times": ["melt and quench of 2 cells with the learned potential PET-MAD, 64 runs (156 atoms): 1,996 to 5,693 s each on 4 vCPUs (AMD EPYC, Intel Xeon).", "r²SCAN relaxation, 128 runs (156 atoms): 351 to 2,498 s each on 16 vCPUs (AMD EPYC, Intel Xeon).", "HSE06 single point, 4 runs (156 atoms): 860 to 1,402 s each on 16 vCPUs (AMD EPYC, Intel Xeon)."]}